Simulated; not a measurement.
{"formula": "YbOs2Si2", "space_group": "I4/mmm", "property": "magnetic ground state among collinear orders", "method": {"name": "r²SCAN", "program": "dft", "known_error": "On compounds of Ce, Yb and the actinides in our tests, it told rightly whether a magnet has a net moment or is an antiferromagnet in 29 of 41, and gave moments to 30 of 43 that have no magnetic order."}, "notes": ["The moments are spins alone, and a site's is that within a sphere whose radius is about 0.4 of its atom's shortest bond.", "The values with spin–orbit coupling rest on a further run, with no atom moved and the spins started along c. All the others leave it out.", "r²SCAN binds trivalent Yb too weakly, by about 0.6 eV for each Yb atom beyond its usual error, and divalent YbCl₂ by 0.4, in our tests against measurement. It also puts Yb's filled 4f levels too high, which narrows the gap of a compound of divalent Yb or closes it."], "caution": "Some of these results are doubtful; see the notes after them.", "values": {"magnetic_order": "antiferromagnetic", "kind_of_order_is_decided_in_this_method": false, "net_moment_μB_per_formula_unit": 0.0, "site_moments_μB": {"Yb": [0.32, -0.32]}, "with_spin_orbit": {"sizes_of_spin_moments_μB": {"Yb": 0.21}}, "without_it_on_the_same_k_points": {"sizes_of_spin_moments_μB": {"Yb": 0.32}}, "list_of_orders": [{"order": "the ground state's order (spins opposed in half of the Yb–Yb pairs at 4.15 Å and half at 5.65 Å)", "energy_meV_per_magnetic_atom": -2.4}, {"order": "spins opposed in all of the Yb–Yb pairs at 4.15 Å and half at 5.65 Å", "energy_meV_per_magnetic_atom": -0.8}, {"order": "parallel spins", "energy_meV_per_magnetic_atom": 0}, {"order": "no moments", "energy_meV_per_magnetic_atom": 1.0}]}, "structure": {"cell": {"a": 4.154, "c": 9.635}, "sites": [["Yb", "2a", 0, 0, 0], ["Os", "4d", 0, 0.5, 0.25], ["Si", "4e", 0, 0, 0.3706]], "relaxed_in": "r²SCAN", "starting_structure": "a calculated one from the Materials Project"}, "ground_state": {"method": "r²SCAN", "program": "dft", "energy_above_hull_meV_per_atom": 0}, "notes_on_the_results": {"notes": ["By their coarse meshes of k-points, the list's energies can be several meV off.", "The magnetic order is undecided, since the lowest states are too close to rank with confidence. The values are for one of them. Spins are opposed in half of the Yb–Yb pairs at 4.15 Å and in half at 5.64 Å. The spins form alternating (101) layers, 3.8 Å apart. DFT often gives a metal weak moments that the real one lacks, so this one's may not be real.", "This is the lowest state found from five collinear starts. The list's distances and energies, per Yb, are from rougher runs with fewer k-points, on the structure relaxed from parallel spins. With the two compared states relaxed and with the full k-points, this state lies 2.6 meV per Yb below parallel spins. The list leaves out further states, from +1.3 up.", "Spin–orbit coupling takes the ground state's density of states at the Fermi level from 1.11 to 1.52 per eV per atom. So large a change may come from a sharp peak, and is then unreliable."]}}